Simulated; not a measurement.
{"formula": "Ba2CaO2Cl2", "space_group": "I4/mmm", "property": "orbital make-up of the electronic states", "method": {"name": "r²SCAN, with Löwdin's projections of the states", "program": "our DFT code", "known_error": "In our tests on 61 crystals, our DFT code and VASP agreed within 0.05 eV on a centre and 1 point on a share nine times in ten, but another choice of orbitals often changes a share by 10 to 60% of itself, and typically moves a centre by 0.1 eV, or by 0.3 for an early metal's d and 0.7 for a metal's p."}, "notes": ["Our DFT code projects the states on free atoms' orbitals, made orthogonal by Löwdin's method, and our own script averages over energy, so counts and shares are approximate.", "A shell's centre is the mean energy of the middle 80% of its filled states, over all its element's atoms, and its marks are the means around their 10% and 90% points. Its count includes its share of the bonds, so a formally empty shell has one too.", "What a shell has below the lowest energy that is counted, as in the 2s bands of N, O and F, is left out, so its count can be short.", "Energies are from the valence-band top, and states are counted down to −12 eV, or −17 for Ba 5p. A shell may have gaps between its marks, so its centre is a mean and needn't be a level. Weight in a distant band can pull a mark far out, and the centre too.", "The shares of the highest filled and the lowest empty state are means over any states that are degenerate with them. Those within 0.3 eV can differ, since a flatter band nearby can outweigh that state.", "The rest of the states lies in shells that aren't named, such as most elements' outer s, or in no orbital, as between the atoms. Most metals' empty p shells aren't projected on, so their neighbours' counts and shares take in part of that weight.", "The empty d shells of Ba and Ca are projected on for the shares, and not for the counts.", "The d shells of Ba and Ca are wide enough to take in part of the neighbours' states, so their weight in the filled states can be too high.", "These states are calculated without spin–orbit coupling, which would split Ba 5p.", "The remaining notes are on the crystal's structure and ground state.", "The gap in r²SCAN is typically 20 to 30% too narrow, by our tests."], "values": {"filled_shells": {"Ba 5p": {"electrons_per_atom": 6.0, "centre_eV": -11.79, "lower_mark_eV": -12.3, "upper_mark_eV": -11.4}, "O 2p": {"electrons_per_atom": 5.4, "centre_eV": -1.05, "lower_mark_eV": -1.6, "upper_mark_eV": -0.4}, "Cl 3p": {"electrons_per_atom": 5.8, "centre_eV": -3.31, "lower_mark_eV": -3.8, "upper_mark_eV": -2.8}}, "shares_within_0.3_eV_of_the_valence_band_top_percent": {"O 2p": 93, "Ca 3d": 1, "Ba 5d": 1, "Cl 3p": 1, "the rest": 4}, "shares_within_0.3_eV_of_the_conduction_band_bottom_percent": {"Ba 5d": 83, "O 2p": 1, "the rest": 16}, "shares_of_the_highest_filled_state_percent": {"O 2p": 96, "Cl 3p": 1, "the rest": 3}, "shares_of_the_lowest_empty_state_percent": {"Ba 5d": 84, "the rest": 16}}, "structure": {"cell": {"a": 4.499, "c": 15.643}, "sites": [["Ba", "4e", 0, 0, 0.3905], ["Ca", "2a", 0, 0, 0], ["O", "4c", 0, 0.5, 0], ["Cl", "4e", 0, 0, 0.1815]], "relaxed_in": "r²SCAN", "starting_structure": "a calculated one from the Alexandria database"}, "ground_state": {"method": "r²SCAN", "program": "our DFT code", "energy_above_hull_meV_per_atom": 29, "magnetic_order": "none"}, "notes_on_the_results": {"notes": ["The highest energy at which Ba 5p holds most of the states is −11.35 eV, and the next band begins 7.35 eV above that."]}, "run_times": {"this_property": ["Our DFT code, r²SCAN single point with density of states, 2 runs (7 atoms, 6×6×6 k-mesh, 13×13×13 k-mesh for the density of states): 9 to 15 s each on 16 vCPUs.", "Of these, the runs added for the analysis of the shells (methods run: r²SCAN) used 4.0 vCPU-minutes.", "Of these, the runs added for the analysis of the band edges (methods run: r²SCAN) used 2.4 vCPU-minutes.", "A calculation may also rest on runs that weren't added for it."]}}